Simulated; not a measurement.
{"pair": "Y–Ba", "atomic_numbers": [39, 56], "series": ["Short-range repulsion between Y and another atom", "Short-range repulsion between Ba and another atom"], "about": "The energy of two neutral atoms as they're pushed together, over that of the separate atoms in the same method. It sets how an ion scatters and slows in plasma etching, sputtering and implantation. Each value is that of the lowest electronic state found with the nuclei at rest. A real collision can be too fast to stay in that state, and can eject electrons, and in a solid the neighbours change the last few eV.", "method": "All-electron calculations in PySCF, spin-unrestricted, with scalar relativity (spin-free X2C), Gaussian nuclei, density fitting and no spin–orbit coupling. The basis is Dyall's uncontracted all-electron triple-zeta one, to which we added even-tempered diffuse functions, and d and f functions in its gaps. It has no counterpoise correction. Of the functionals, r²SCAN is the main one, and only ωB97M-V has a term for dispersion.", "search": "At each distance r²SCAN searched the spins and the numbers of filled σ, π, δ and φ orbitals, in the like double-zeta basis, with real orbitals and the symmetry C2v. It moved one electron at a time, tried the neighbouring distances' configurations and orbitals, and tried opposite spins on the two atoms. The other methods ranked up to twelve of its configurations within 2 eV of its lowest, in that basis. Its own lowest few and each of theirs were then run in the triple-zeta basis, where each method gives its lowest. They all start from r²SCAN's orbitals, so they can miss a state that it puts higher or lacks, as where Hartree–Fock would part the two spins further, or slide into another of the same symmetry. No solution's stability was tested, so one may be a saddle point, and too high. For each free atom, up to eight within 2 eV were run in every method. A d-block atom was also run from every high-spin filling of its s and d orbitals, and of their hybrids. Under about 100 eV, Hartree–Fock then made a like search of its own for the pair, and gives the lower of its two results. MP2 and CCSD(T) weren't run on that search's states.", "correlated_methods": "CCSD(T) is unrestricted MP2 in the triple-zeta basis, plus the difference between CCSD(T) and MP2 in the double-zeta one, without its highest empty orbitals. For the pair it's the lowest over the configurations that are lowest in r²SCAN, ωB97M-V or MP2. A run with an amplitude over 0.6 has broken down, and isn't counted, for the pair or for an atom. CCSD(T) also needs the same Hartree–Fock determinant in both bases. So under 100 eV it isn't given where a jump in the difference between their MP2 correlation energies suggests otherwise, as at about 0.2% of points. MP2 and CCSD(T) correlate the outer 31 of the 95 electrons, and are given only at distances where a gap still lies between those and the rest. In MP2 tests of four heavy pairs that freeze shallow shells, that raised the repulsion by up to 4% at 20 to 110 eV, and by up to 16% at a few eV.", "formulas": "ZBL, Kr–C and Molière aren't calculations of this pair. They're the general screened Coulomb formulas that simulators of sputtering and implantation use, with the last two on Firsov's screening length, as in SDTrimSP's manual (Mutzke et al., report IPP 2019-02).", "numerical_checks": "A sample of 89 pairs was searched again, about twice as widely. Atoms with open d shells are the hardest to search, and there is one such atom in 39 of those pairs, and two in 14. Of the sample's 1845 distances, the second search was over 0.05 eV lower at 5 (at worst by 0.08 eV, for Mg–La at 2.2 Å, or 4% of its energy of 2.11 eV), and the first at 4 (at worst by 0.12 eV, for Br–Zr at 2 Å, or 7.1% of its energy of -1.67 eV). At 24 test geometries of 12 pairs, a much finer grid, exact integrals on the same density, and dropping fewer nearly dependent functions each moved r²SCAN's repulsion by at most 0.004 eV, and at most 0.7%.", "lab_check": "This sort of pair hasn't been checked against measurements, which we have only for pairs of noble gases. Pairs of noble gases missed our check against 26 curves of 14 pairs, which were fitted to the scattering of fast beams between 1954 and 1974, and mostly come from one review (Leonas, Sov. Phys. Usp. 15, 266 (1973)). At the middles of those curves, from 0.4 to 78 eV, r²SCAN's closest approach is off by a mean 5.4% (the mark was 5%, the signed mean is +3.7% and the worst 13%), CCSD(T)'s by 5.4% and the ZBL formula's by 9.7%. In its changes between pairs, of a mean 0.61 Å, r²SCAN is off by 21% (the mark was a third), with the right sign in 219 of the 222 over 0.1 Å.", "doubts": ["Some of these results are doubtful; see the notes after them."], "free_atoms_in_r²SCAN": {"Y": {"spin": 1, "highest_filled_level_eV": -3.2}, "Ba": {"spin": 0, "highest_filled_level_eV": -3.21}}, "energies_eV": [{"distance_Å": 0.35, "r²SCAN": 8365.4, "LDA": 8342.2, "PBE0": 8361.5, "ωB97M-V": 8367.3, "Hartree–Fock": 8386.2, "MP2": 8378.9, "CCSD(T)": 8380.7, "ZBL": 8586.1, "Kr–C": 8007.6, "Molière": 8990.2}, {"distance_Å": 0.4, "r²SCAN": 5735.4, "LDA": 5716.4, "PBE0": 5733.2, "ωB97M-V": 5737.8, "Hartree–Fock": 5755.7, "MP2": 5748.1, "CCSD(T)": 5749.9, "ZBL": 5933.3, "Kr–C": 5501.8, "Molière": 6457.9}, {"distance_Å": 0.45, "r²SCAN": 4113.6, "LDA": 4097.3, "PBE0": 4112.7, "ωB97M-V": 4116.6, "Hartree–Fock": 4135.5, "MP2": 4126.4, "CCSD(T)": 4128.4, "ZBL": 4215.3, "Kr–C": 3880.7, "Molière": 4739.6}, {"distance_Å": 0.5, "r²SCAN": 3056.8, "LDA": 3043.2, "PBE0": 3056.2, "ωB97M-V": 3059.8, "Hartree–Fock": 3076.0, "MP2": 3069.6, "CCSD(T)": 3071.2, "ZBL": 3063.0, "Kr–C": 2797.4, "Molière": 3533.9}, {"distance_Å": 0.6, "r²SCAN": 1763.7, "LDA": 1752.5, "PBE0": 1763.1, "ωB97M-V": 1766.1, "Hartree–Fock": 1781.8, "MP2": 1773.2, "CCSD(T)": 1775.0, "ZBL": 1704.3, "Kr–C": 1531.3, "Molière": 2031.3}, {"distance_Å": 0.7, "r²SCAN": 1033.4, "LDA": 1024.2, "PBE0": 1033.3, "ωB97M-V": 1035.9, "Hartree–Fock": 1049.4, "MP2": 1040.4, "CCSD(T)": 1042.4, "ZBL": 999.6, "Kr–C": 883.9, "Molière": 1204.4}, {"distance_Å": 0.8, "r²SCAN": 630.6, "LDA": 623.5, "PBE0": 631.0, "ωB97M-V": 633.0, "Hartree–Fock": 644.9, "MP2": 636.1, "CCSD(T)": 638.1, "ZBL": 609.6, "Kr–C": 530.3, "Molière": 729.7}, {"distance_Å": 0.9, "r²SCAN": 407.1, "LDA": 401.8, "PBE0": 408.1, "ωB97M-V": 409.9, "Hartree–Fock": 420.9, "MP2": 411.6, "CCSD(T)": 414.5, "ZBL": 383.4, "Kr–C": 327.2, "Molière": 449.2}, {"distance_Å": 1.0, "r²SCAN": 273.6, "LDA": 269.3, "PBE0": 274.6, "ωB97M-V": 276.2, "Hartree–Fock": 285.8, "MP2": 277.8, "CCSD(T)": 279.9, "ZBL": 247.5, "Kr–C": 206.2, "Molière": 280.1}, {"distance_Å": 1.1, "r²SCAN": 187.8, "LDA": 184.1, "PBE0": 188.6, "ωB97M-V": 190.1, "Hartree–Fock": 198.5, "MP2": 191.6, "CCSD(T)": 193.4, "ZBL": 163.3, "Kr–C": 132.0, "Molière": 176.4}, {"distance_Å": 1.2, "r²SCAN": 130.3, "LDA": 126.7, "PBE0": 130.8, "ωB97M-V": 132.2, "Hartree–Fock": 139.8, "MP2": 132.9, "CCSD(T)": 134.6, "ZBL": 110.0, "Kr–C": 85.5, "Molière": 112.0}, {"distance_Å": 1.3, "r²SCAN": 90.66, "LDA": 88.03, "PBE0": 91.14, "ωB97M-V": 92.63, "Hartree–Fock": 98.27, "MP2": 93.19, "CCSD(T)": 94.49, "ZBL": 75.39, "Kr–C": 55.91, "Molière": 71.61}, {"distance_Å": 1.4, "r²SCAN": 62.88, "LDA": 60.88, "PBE0": 63.36, "ωB97M-V": 64.83, "Hartree–Fock": 69.39, "MP2": 65.17, "CCSD(T)": 66.33, "ZBL": 52.55, "Kr–C": 36.84, "Molière": 46.06}, {"distance_Å": 1.5, "r²SCAN": 43.81, "LDA": 41.91, "PBE0": 44.23, "ωB97M-V": 45.37, "Hartree–Fock": 49.6, "MP2": 45.53, "CCSD(T)": 46.59, "ZBL": 37.19, "Kr–C": 24.42, "Molière": 29.78}, {"distance_Å": 1.6, "r²SCAN": 30.42, "LDA": 28.81, "PBE0": 30.73, "ωB97M-V": 31.86, "Hartree–Fock": 35.78, "MP2": 31.93, "CCSD(T)": 32.89, "ZBL": 26.68, "Kr–C": 16.27, "Molière": 19.34}, {"distance_Å": 1.8, "r²SCAN": 14.22, "LDA": 13.11, "PBE0": 14.53, "ωB97M-V": 15.58, "Hartree–Fock": 18.56, "MP2": 15.49, "CCSD(T)": 16.25, "ZBL": 14.23, "Kr–C": 7.316, "Molière": 8.25}, {"distance_Å": 2.0, "r²SCAN": 6.252, "LDA": 5.504, "PBE0": 6.597, "ωB97M-V": 7.533, "Hartree–Fock": 9.765, "MP2": 7.579, "CCSD(T)": 7.987, "ZBL": 7.893, "Kr–C": 3.332, "Molière": 3.563}, {"distance_Å": 2.2, "r²SCAN": 2.459, "LDA": 1.828, "PBE0": 2.803, "ωB97M-V": 3.448, "Hartree–Fock": 5.136, "MP2": 3.608, "CCSD(T)": 3.636, "ZBL": 4.512, "Kr–C": 1.534, "Molière": 1.554}, {"distance_Å": 2.4, "r²SCAN": 0.643, "LDA": 0.179, "PBE0": 0.954, "ωB97M-V": 1.568, "Hartree–Fock": 2.838, "MP2": 1.835, "CCSD(T)": 1.785, "ZBL": 2.64, "Kr–C": 0.712, "Molière": 0.684}, {"distance_Å": 2.6, "r²SCAN": -0.323, "LDA": -0.601, "PBE0": 0.037, "ωB97M-V": 0.749, "Hartree–Fock": 1.51, "MP2": 1.384, "CCSD(T)": 0.922, "ZBL": 1.571, "Kr–C": 0.333, "Molière": 0.303}, {"distance_Å": 2.8, "r²SCAN": -0.766, "LDA": -0.945, "PBE0": -0.382, "ωB97M-V": 0.371, "Hartree–Fock": 0.642, "MP2": 0.547, "CCSD(T)": 0.357, "ZBL": 0.947, "Kr–C": 0.156, "Molière": 0.135}], "closest_approach": {"about": "The turning point of a head-on collision with that energy in the centre-of-mass frame, by interpolating each method's energies.", "values": [{"energy_eV": 1, "distance_Å": {"r²SCAN": 2.349, "LDA": 2.282, "PBE0": 2.393, "ωB97M-V": 2.52, "Hartree–Fock": 2.703, "MP2": 2.692, "CCSD(T)": 2.578, "ZBL": 2.778, "Kr–C": 2.311, "Molière": 2.307}, "formulas'_errors_in_%_of_r²SCAN's_distance": {"ZBL": 18.3, "Kr–C": -1.6, "Molière": -1.8}, "of_the_methods_but_Hartree–Fock": {"spread_in_%_of_r²SCAN's_distance": 17.5, "against_ZBL": "all stop the atoms closer together"}}, {"energy_eV": 3, "distance_Å": {"r²SCAN": 2.161, "LDA": 2.118, "PBE0": 2.185, "ωB97M-V": 2.235, "Hartree–Fock": 2.382, "MP2": 2.249, "CCSD(T)": 2.252, "ZBL": 2.352, "Kr–C": 2.027, "Molière": 2.041}, "formulas'_errors_in_%_of_r²SCAN's_distance": {"ZBL": 8.8, "Kr–C": -6.2, "Molière": -5.5}, "of_the_methods_but_Hartree–Fock": {"spread_in_%_of_r²SCAN's_distance": 6.2, "against_ZBL": "all stop the atoms closer together"}}, {"energy_eV": 10, "distance_Å": {"r²SCAN": 1.888, "LDA": 1.865, "PBE0": 1.896, "ωB97M-V": 1.923, "Hartree–Fock": 1.993, "MP2": 1.923, "CCSD(T)": 1.938, "ZBL": 1.918, "Kr–C": 1.721, "Molière": 1.755}, "formulas'_errors_in_%_of_r²SCAN's_distance": {"ZBL": 1.6, "Kr–C": -8.8, "Molière": -7.1}, "of_the_methods_but_Hartree–Fock": {"spread_in_%_of_r²SCAN's_distance": 3.9, "against_ZBL": "they disagree on the sign"}}, {"energy_eV": 30, "distance_Å": {"r²SCAN": 1.604, "LDA": 1.589, "PBE0": 1.607, "ωB97M-V": 1.617, "Hartree–Fock": 1.653, "MP2": 1.617, "CCSD(T)": 1.626, "ZBL": 1.564, "Kr–C": 1.45, "Molière": 1.498}, "formulas'_errors_in_%_of_r²SCAN's_distance": {"ZBL": -2.5, "Kr–C": -9.6, "Molière": -6.6}, "of_the_methods_but_Hartree–Fock": {"spread_in_%_of_r²SCAN's_distance": 2.3, "against_ZBL": "all stop the atoms farther apart"}}, {"energy_eV": 100, "distance_Å": {"r²SCAN": 1.273, "LDA": 1.265, "PBE0": 1.274, "ωB97M-V": 1.278, "Hartree–Fock": 1.295, "MP2": 1.28, "CCSD(T)": 1.284, "ZBL": 1.225, "Kr–C": 1.164, "Molière": 1.225}, "formulas'_errors_in_%_of_r²SCAN's_distance": {"ZBL": -3.8, "Kr–C": -8.6, "Molière": -3.8}, "of_the_methods_but_Hartree–Fock": {"spread_in_%_of_r²SCAN's_distance": 1.5, "against_ZBL": "all stop the atoms farther apart"}}, {"energy_eV": 300, "distance_Å": {"r²SCAN": 0.976, "LDA": 0.972, "PBE0": 0.977, "ωB97M-V": 0.979, "Hartree–Fock": 0.987, "MP2": 0.98, "CCSD(T)": 0.982, "ZBL": 0.955, "Kr–C": 0.918, "Molière": 0.985}, "formulas'_errors_in_%_of_r²SCAN's_distance": {"ZBL": -2.1, "Kr–C": -5.9, "Molière": 0.9}, "of_the_methods_but_Hartree–Fock": {"spread_in_%_of_r²SCAN's_distance": 1.0, "against_ZBL": "all stop the atoms farther apart"}}, {"energy_eV": 1000, "distance_Å": {"r²SCAN": 0.706, "LDA": 0.705, "PBE0": 0.706, "ωB97M-V": 0.707, "Hartree–Fock": 0.71, "MP2": 0.708, "CCSD(T)": 0.708, "ZBL": 0.7, "Kr–C": 0.677, "Molière": 0.737}, "formulas'_errors_in_%_of_r²SCAN's_distance": {"ZBL": -0.9, "Kr–C": -4.2, "Molière": 4.3}, "of_the_methods_but_Hartree–Fock": {"spread_in_%_of_r²SCAN's_distance": 0.5, "against_ZBL": "all stop the atoms farther apart"}}, {"energy_eV": 3000, "distance_Å": {"r²SCAN": 0.503, "LDA": 0.502, "PBE0": 0.503, "ωB97M-V": 0.503, "Hartree–Fock": 0.504, "MP2": 0.504, "CCSD(T)": 0.504, "ZBL": 0.503, "Kr–C": 0.4891, "Molière": 0.529}, "formulas'_errors_in_%_of_r²SCAN's_distance": {"ZBL": 0.0, "Kr–C": -2.8, "Molière": 5.1}, "of_the_methods_but_Hartree–Fock": {"spread_in_%_of_r²SCAN's_distance": 0.3, "against_ZBL": "they disagree on the sign"}}]}, "momentum_transfer_cross_section": {"about": "The classical scattering integral of 1 − cos θ over the impact area, at that energy in the centre-of-mass frame, by our own quadrature. A calculated curve counts only where it's positive, so the pair's attraction is left out. The nuclear stopping is the energy that the moving atom loses to one at rest, integrated over the impact area, and so is that area times half its loss in a head-on collision. It's for the elements' mean masses, and leaves out electronic stopping.", "values": [{"energy_eV": 100, "area_Å²": {"r²SCAN": 5.92, "LDA": 5.85, "PBE0": 5.93, "ωB97M-V": 5.97, "CCSD(T)": 6.02, "ZBL": 5.45, "Kr–C": 4.86, "Molière": 5.32}, "formulas'_errors_in_%_of_r²SCAN's_area": {"ZBL": -7.9, "Kr–C": -17.9, "Molière": -10.2}, "nuclear_stopping": {"Y on Ba": {"energy_in_the_laboratory_eV": 165, "eV_Å²": {"r²SCAN": 465.0, "ZBL": 428.0}}, "Ba on Y": {"energy_in_the_laboratory_eV": 254, "eV_Å²": {"r²SCAN": 719.0, "ZBL": 662.0}}}}, {"energy_eV": 300, "area_Å²": {"r²SCAN": 3.63, "LDA": 3.59, "PBE0": 3.63, "ωB97M-V": 3.64, "CCSD(T)": 3.67, "ZBL": 3.38, "Kr–C": 3.11, "Molière": 3.53}, "formulas'_errors_in_%_of_r²SCAN's_area": {"ZBL": -6.7, "Kr–C": -14.1, "Molière": -2.6}, "nuclear_stopping": {"Y on Ba": {"energy_in_the_laboratory_eV": 494, "eV_Å²": {"r²SCAN": 855.0, "ZBL": 798.0}}, "Ba on Y": {"energy_in_the_laboratory_eV": 763, "eV_Å²": {"r²SCAN": 1320.0, "ZBL": 1230.0}}}}, {"energy_eV": 1000, "area_Å²": {"r²SCAN": 1.92, "LDA": 1.91, "PBE0": 1.92, "ωB97M-V": 1.93, "CCSD(T)": 1.94, "ZBL": 1.88, "Kr–C": 1.75, "Molière": 2.06}, "formulas'_errors_in_%_of_r²SCAN's_area": {"ZBL": -2.4, "Kr–C": -8.8, "Molière": 7.2}, "nuclear_stopping": {"Y on Ba": {"energy_in_the_laboratory_eV": 1647, "eV_Å²": {"r²SCAN": 1510.0, "ZBL": 1480.0}}, "Ba on Y": {"energy_in_the_laboratory_eV": 2545, "eV_Å²": {"r²SCAN": 2340.0, "ZBL": 2280.0}}}}, {"energy_eV": 3000, "area_Å²": {"r²SCAN": 1.03, "LDA": 1.02, "PBE0": 1.03, "ωB97M-V": 1.03, "CCSD(T)": 1.03, "ZBL": 1.01, "Kr–C": 0.951, "Molière": 1.13}, "formulas'_errors_in_%_of_r²SCAN's_area": {"ZBL": -1.4, "Kr–C": -7.2, "Molière": 9.9}, "nuclear_stopping": {"Y on Ba": {"energy_in_the_laboratory_eV": 4942, "eV_Å²": {"r²SCAN": 2420.0, "ZBL": 2380.0}}, "Ba on Y": {"energy_in_the_laboratory_eV": 7634, "eV_Å²": {"r²SCAN": 3730.0, "ZBL": 3680.0}}}}]}, "electronic_states": {"about": "In r²SCAN. The screening is the energy as a share of the bare nuclei's repulsion. The spin is the excess of electrons with one spin over those with the other, or 2S. Where S² is well over S(S + 1), the determinant mixes several spin states, and its spin needn't be the true ground state's. Other methods' spins are given where their lowest configuration's differs. A dipole is positive if the second atom's end is. The next configuration's energy is over the lowest's, and is given only where one that was run lies within 1 eV. It has to differ in its numbers of σ, π, δ or φ electrons, or of doubly filled orbitals.", "values": [{"distance_Å": 0.35, "screening": 0.0931, "electrons": "36 σ, 39 π, 16 δ, 4 φ", "spin": 1, "S²": 0.76, "highest_filled_level_eV": -4.31, "dipole_D": -1.85, "starts_tried": 8}, {"distance_Å": 0.4, "screening": 0.0729, "electrons": "36 σ, 39 π, 16 δ, 4 φ", "spin": 1, "S²": 0.75, "highest_filled_level_eV": -3.56, "dipole_D": -2.88, "starts_tried": 12}, {"distance_Å": 0.45, "screening": 0.0589, "electrons": "36 σ, 39 π, 16 δ, 4 φ", "spin": 1, "S²": 0.75, "highest_filled_level_eV": -3.58, "dipole_D": -3.09, "starts_tried": 17}, {"distance_Å": 0.5, "screening": 0.0486, "electrons": "36 σ, 38 π, 18 δ, 3 φ", "spin": 5, "S²": 8.76, "highest_filled_level_eV": -3.94, "dipole_D": -1.99, "next_configuration_eV": 0.44, "starts_tried": 21}, {"distance_Å": 0.6, "screening": 0.0336, "electrons": "36 σ, 40 π, 19 δ", "spin": 1, "S²": 0.76, "highest_filled_level_eV": -3.26, "dipole_D": -1.73, "next_configuration_eV": 0.29, "starts_tried": 20}, {"distance_Å": 0.7, "screening": 0.023, "electrons": "37 σ, 40 π, 18 δ", "spin": 3, "S²": 3.76, "highest_filled_level_eV": -2.61, "dipole_D": -0.42, "spin_in_other_methods": {"LDA": 1, "PBE0": 1, "ωB97M-V": 1, "MP2": 1, "CCSD(T)": 1}, "next_configuration_eV": 0.07, "starts_tried": 23}, {"distance_Å": 0.8, "screening": 0.016, "electrons": "38 σ, 41 π, 16 δ", "spin": 1, "S²": 0.76, "highest_filled_level_eV": -2.49, "dipole_D": 0.8, "next_configuration_eV": 0.91, "starts_tried": 16}, {"distance_Å": 0.9, "screening": 0.0116, "electrons": "37 σ, 42 π, 16 δ", "spin": 3, "S²": 3.76, "highest_filled_level_eV": -3.26, "dipole_D": 2.58, "next_configuration_eV": 0.97, "starts_tried": 17}, {"distance_Å": 1.0, "screening": 0.0087, "electrons": "37 σ, 42 π, 16 δ", "spin": 3, "S²": 3.76, "highest_filled_level_eV": -3.53, "dipole_D": 3.21, "starts_tried": 15}, {"distance_Å": 1.1, "screening": 0.00657, "electrons": "37 σ, 42 π, 16 δ", "spin": 3, "S²": 3.76, "highest_filled_level_eV": -3.86, "dipole_D": 3.21, "starts_tried": 18}, {"distance_Å": 1.2, "screening": 0.00497, "electrons": "38 σ, 41 π, 16 δ", "spin": 1, "S²": 0.77, "highest_filled_level_eV": -3.46, "dipole_D": 1.87, "spin_in_other_methods": {"Hartree–Fock": 3}, "next_configuration_eV": 0.09, "starts_tried": 20}, {"distance_Å": 1.3, "screening": 0.00375, "electrons": "39 σ, 42 π, 14 δ", "spin": 5, "S²": 8.76, "highest_filled_level_eV": -4.01, "dipole_D": 0.72, "next_configuration_eV": 0.27, "starts_tried": 23}, {"distance_Å": 1.4, "screening": 0.0028, "electrons": "39 σ, 42 π, 14 δ", "spin": 5, "S²": 8.76, "highest_filled_level_eV": -3.67, "dipole_D": 0.46, "spin_in_other_methods": {"MP2": 3}, "next_configuration_eV": 0.42, "starts_tried": 19}, {"distance_Å": 1.5, "screening": 0.00209, "electrons": "39 σ, 42 π, 14 δ", "spin": 5, "S²": 8.76, "highest_filled_level_eV": -3.38, "dipole_D": 0.51, "spin_in_other_methods": {"LDA": 3, "PBE0": 3, "ωB97M-V": 3, "MP2": 3, "CCSD(T)": 3}, "next_configuration_eV": 0.15, "starts_tried": 22}, {"distance_Å": 1.6, "screening": 0.00155, "electrons": "40 σ, 42 π, 13 δ", "spin": 3, "S²": 3.76, "highest_filled_level_eV": -3.26, "dipole_D": 0.63, "spin_in_other_methods": {"Hartree–Fock": 5}, "next_configuration_eV": 0.13, "starts_tried": 28}, {"distance_Å": 1.8, "screening": 0.000814, "electrons": "40 σ, 42 π, 13 δ", "spin": 3, "S²": 3.76, "highest_filled_level_eV": -2.77, "dipole_D": 0.61, "next_configuration_eV": 0.46, "starts_tried": 23}, {"distance_Å": 2.0, "screening": 0.000398, "electrons": "40 σ, 42 π, 13 δ", "spin": 3, "S²": 3.77, "highest_filled_level_eV": -2.43, "dipole_D": 1.06, "spin_in_other_methods": {"MP2": 1}, "next_configuration_eV": 0.52, "starts_tried": 18}, {"distance_Å": 2.2, "screening": 0.000172, "electrons": "40 σ, 42 π, 13 δ", "spin": 3, "S²": 3.77, "highest_filled_level_eV": -2.33, "dipole_D": 2.09, "spin_in_other_methods": {"LDA": 1, "PBE0": 1, "ωB97M-V": 1, "MP2": 1, "CCSD(T)": 1}, "next_configuration_eV": 0.22, "starts_tried": 17}, {"distance_Å": 2.4, "screening": 4.9e-05, "electrons": "41 σ, 42 π, 12 δ", "spin": 3, "S²": 3.78, "highest_filled_level_eV": -2.65, "dipole_D": 4.28, "spin_in_other_methods": {"LDA": 1, "ωB97M-V": 1, "MP2": 1, "CCSD(T)": 1}, "next_configuration_eV": 0.11, "starts_tried": 19}, {"distance_Å": 2.6, "screening": -2.67e-05, "electrons": "41 σ, 42 π, 12 δ", "spin": 3, "S²": 3.84, "highest_filled_level_eV": -2.69, "dipole_D": 4.36, "spin_in_other_methods": {"Hartree–Fock": 1, "MP2": 1, "CCSD(T)": 1}, "next_configuration_eV": 0.26, "starts_tried": 18}, {"distance_Å": 2.8, "screening": -6.82e-05, "electrons": "41 σ, 42 π, 12 δ", "spin": 3, "S²": 3.92, "highest_filled_level_eV": -2.58, "dipole_D": 4.72, "spin_in_other_methods": {"Hartree–Fock": 1}, "next_configuration_eV": 0.34, "starts_tried": 19}]}, "convergence_with_the_basis": [{"distance_Å": 0.5, "r²SCAN_eV": {"double_zeta": 3092.5, "triple_zeta": 3056.8, "quadruple_zeta": 3038.9}, "triple_over_quadruple_in_%": 0.6}, {"distance_Å": 1.0, "r²SCAN_eV": {"double_zeta": 278.4, "triple_zeta": 273.6, "quadruple_zeta": 271.7}, "triple_over_quadruple_in_%": 0.7}, {"distance_Å": 1.6, "r²SCAN_eV": {"double_zeta": 30.71, "triple_zeta": 30.42, "quadruple_zeta": 30.16}, "triple_over_quadruple_in_%": 0.9}, {"distance_Å": 2.2, "r²SCAN_eV": {"double_zeta": 2.663, "triple_zeta": 2.459, "quadruple_zeta": 2.406}, "triple_over_quadruple_in_%": 2.2}], "against_VASP": {"about": "How close VASP's PAW files can come. These are other runs than those above: r²SCAN without spin and with Fermi smearing of 0.3 eV, for the pair and its atoms, so that both codes treat spin and occupations alike. The values are free energies. VASP had its PBE-made files, a cubic box of 11 Å and the stated cutoff. Its error is against PySCF with all electrons, and includes those of its frozen cores, its overlapping spheres, its cutoff and its box, and that of PySCF's basis. The box's reached 3.5% in tests with Cs, at 3 eV. VASP's error is given as a percentage only where the all-electron repulsion is over 3 eV. A null is a run that didn't converge or finish, as VASP's may not where its spheres overlap far.", "values": [{"distance_Å": 1.0, "all_electrons_eV": 274.2, "VASP_eV": {"Y_sv and Ba_sv at 400 eV": 121.8, "Y_sv_GW and Ba_sv_GW at 900 eV": 281.1}, "error_in_%": {"Y_sv and Ba_sv at 400 eV": -55.6, "Y_sv_GW and Ba_sv_GW at 900 eV": 2.5}}, {"distance_Å": 1.1, "all_electrons_eV": 188.3, "VASP_eV": {"Y_sv and Ba_sv at 400 eV": 92.85, "Y_sv_GW and Ba_sv_GW at 900 eV": 194.6}, "error_in_%": {"Y_sv and Ba_sv at 400 eV": -50.7, "Y_sv_GW and Ba_sv_GW at 900 eV": 3.3}}, {"distance_Å": 1.2, "all_electrons_eV": 130.2, "VASP_eV": {"Y_sv and Ba_sv at 400 eV": 74.66, "Y_sv_GW and Ba_sv_GW at 900 eV": 134.6}, "error_in_%": {"Y_sv and Ba_sv at 400 eV": -42.6, "Y_sv_GW and Ba_sv_GW at 900 eV": 3.4}}, {"distance_Å": 1.3, "all_electrons_eV": 90.98, "VASP_eV": {"Y_sv and Ba_sv at 400 eV": 72.49, "Y_sv_GW and Ba_sv_GW at 900 eV": 93.82}, "error_in_%": {"Y_sv and Ba_sv at 400 eV": -20.3, "Y_sv_GW and Ba_sv_GW at 900 eV": 3.1}}, {"distance_Å": 1.4, "all_electrons_eV": 63.37, "VASP_eV": {"Y_sv and Ba_sv at 400 eV": 66.91, "Y_sv_GW and Ba_sv_GW at 900 eV": 64.85}, "error_in_%": {"Y_sv and Ba_sv at 400 eV": 5.6, "Y_sv_GW and Ba_sv_GW at 900 eV": 2.3}}, {"distance_Å": 1.5, "all_electrons_eV": 44.03, "VASP_eV": {"Y_sv and Ba_sv at 400 eV": 51.43, "Y_sv_GW and Ba_sv_GW at 900 eV": 44.65}, "error_in_%": {"Y_sv and Ba_sv at 400 eV": 16.8, "Y_sv_GW and Ba_sv_GW at 900 eV": 1.4}}, {"distance_Å": 1.6, "all_electrons_eV": 30.62, "VASP_eV": {"Y_sv and Ba_sv at 400 eV": 36.77, "Y_sv_GW and Ba_sv_GW at 900 eV": 30.81}, "error_in_%": {"Y_sv and Ba_sv at 400 eV": 20.1, "Y_sv_GW and Ba_sv_GW at 900 eV": 0.6}}, {"distance_Å": 1.8, "all_electrons_eV": 14.57, "VASP_eV": {"Y_sv and Ba_sv at 400 eV": 17.39, "Y_sv_GW and Ba_sv_GW at 900 eV": 14.54}, "error_in_%": {"Y_sv and Ba_sv at 400 eV": 19.3, "Y_sv_GW and Ba_sv_GW at 900 eV": -0.2}}, {"distance_Å": 2.0, "all_electrons_eV": 6.522, "VASP_eV": {"Y_sv and Ba_sv at 400 eV": 7.716, "Y_sv_GW and Ba_sv_GW at 900 eV": 6.497}, "error_in_%": {"Y_sv and Ba_sv at 400 eV": 18.3, "Y_sv_GW and Ba_sv_GW at 900 eV": -0.4}}, {"distance_Å": 2.2, "all_electrons_eV": 2.542, "VASP_eV": {"Y_sv and Ba_sv at 400 eV": 3.121, "Y_sv_GW and Ba_sv_GW at 900 eV": 2.538}}, {"distance_Å": 2.4, "all_electrons_eV": 0.666, "VASP_eV": {"Y_sv and Ba_sv at 400 eV": 0.968, "Y_sv_GW and Ba_sv_GW at 900 eV": 0.671}}]}, "notes_on_the_results": {"doubts": ["At 2.2, 2.4 Å a coupled-cluster amplitude is over 0.25, so one determinant describes the pair poorly, and MP2 and CCSD(T) are less sure there."]}, "run_times": ["a free atom's levels in PySCF, in r²SCAN and then Hartree–Fock, to choose its frozen core, 2 runs (1 atoms): 4 to 6 s each on 16 vCPUs (AMD EPYC).", "all-electron runs of a free atom in PySCF: a search of its configurations in r²SCAN, and then LDA, PBE0, ωB97M-V, Hartree–Fock, MP2 and CCSD(T), 2 runs (1 atoms): 74 to 101 s each on 16 vCPUs (AMD EPYC, Intel Xeon).", "all-electron runs of the pair at each distance in PySCF: a search of its configurations in r²SCAN, and then LDA, PBE0, ωB97M-V, Hartree–Fock, MP2 and CCSD(T) (2 atoms): 11,370 s on 32 vCPUs (AMD EPYC).", "a search of the pair's configurations, in all-electron Hartree–Fock in PySCF (2 atoms): 10,700 s on 16 vCPUs (Intel Xeon).", "all-electron runs of a free atom in PySCF, from each high-spin filling of its s and d orbitals: r²SCAN, LDA, PBE0, ωB97M-V, Hartree–Fock, MP2 and CCSD(T) (1 atoms): 120 s on 16 vCPUs (AMD EPYC).", "all-electron r²SCAN single points without spin in PySCF, of the pair and its atoms (2 atoms): 251 s on 16 vCPUs (Intel Xeon)."]}